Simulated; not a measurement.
{"formula": "Y2RuIn", "space_group": "P4/mmm", "property": "Mössbauer parameters", "of": {"nucleus": "99Ru"}, "method": {"name": "r²SCAN", "program": "dft", "known_error": "In our tests its isomer shifts missed 11 measured ones by 0.06 mm/s on average, of a range of 1.9."}, "notes": ["The parameters are for atoms at rest. Velocities are for the γ ray of 89.4 keV. The coupling is eQVzz, for the excited level's tabulated quadrupole moment Q of +231 mb (Stone, IAEA, INDC(NDS)-0833, 2021).", "The isomer shift is against Ru metal, from the density at the nucleus by a straight line that is fitted to the measured shifts of 11 sites. Four of those are complex ions, which we calculated in salts of our own choice. We haven't compared this nucleus's calculated couplings with measured ones.", "Spin–orbit coupling is left out, which can move the gradients at and beside In. In our tests it moved some heavy elements' by next to nothing, and Bi's in Bi₂Se₃ by over half."], "structure": {"cell": {"a": 3.489, "c": 7.617}, "sites": [["Y", "2g", 0, 0, 0.2139], ["Ru", "1c", 0.5, 0.5, 0], ["In", "1d", 0.5, 0.5, 0.5]], "relaxed_in": "r²SCAN", "starting_structure": "a calculated one, made by putting other elements into a structure from the Materials Project or the Crystallography Open Database and relaxing it with the learned potential PET-OMat"}, "values": {"sites": {"Ru": {"isomer_shift_mm_per_s": -0.13, "quadrupole_coupling_mm_per_s": 0.37, "Vzz_1e21_V_per_m2": 4.78, "asymmetry": 0, "Vzz_axis": "along c"}}}, "ground_state": {"method": "r²SCAN", "program": "dft", "energy_above_hull_meV_per_atom": 0, "magnetic_order": "none"}, "notes_on_the_results": {"notes": ["By Löwdin's projections, Ru's d orbitals hold 7.49 electrons, and dxy + dx²−y² − (dxz + dyz)/2 − dz² is −0.06, with z along the axis of Vzz. These counts move charge from anions to cations, so they compare only between sites with like neighbours, and to about 0.03 electron. A positive imbalance makes Vzz more positive, but uneven p orbitals, which aren't counted, often outweigh it."]}, "run_times": {"this_property": ["r²SCAN single point with electric field gradients (4 atoms, 10,580 k-points): 22 s on 16 vCPUs (AMD EPYC).", "r²SCAN single point with electric field gradients (4 atoms, 4,332 k-points): 36 s on 4 vCPUs (AMD EPYC).", "r²SCAN single point (4 atoms, 2,352 k-points): 23 s on 4 vCPUs (AMD EPYC).", "Together these used 9.8 vCPU-minutes."]}}